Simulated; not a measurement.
{"formula": "SrTa2O6", "space_group": "P4/mmm", "property": "band gap", "method": {"name": "HSE06, without phonons or spin–orbit coupling, but for the values that name the coupling", "program": "dft", "known_error": "In our tests on 25 oxides of early transition metals to which it gave 2 to 4 eV, HSE06 missed the measured gap, mostly an edge of absorption, by 0.4 eV on average, and was usually too wide."}, "notes": ["The change that spin–orbit coupling makes to the gap is from HSE06 made self-consistent with it."], "values": {"band_gap_eV": 3.63, "gap_type": "indirect", "valence_top_at": "M", "conduction_bottom_at": "Γ", "least_direct_gap_eV": 4.24, "least_direct_gap_at": "Γ", "band_gap_with_spin_orbit_eV": 3.59, "least_direct_gap_with_spin_orbit_eV": 4.12}, "measured": ["Measured on SrTa2O6 (phase not stated): band gap 4.4 eV (powder).", "Measured on SrTa2O6 (orthorhombic, Pnma): band gap 4.4 eV.", "Measured on SrTa2O6 (Pnma): band gap 4.4 eV (powder, diffuse-reflection absorption spectroscopy)."], "structure": {"cell": {"a": 3.932, "c": 7.969}, "sites": [["Sr", "1a", 0, 0, 0], ["Ta", "2h", 0.5, 0.5, 0.2605], ["O", "1c", 0.5, 0.5, 0], ["O", "1d", 0.5, 0.5, 0.5], ["O", "4i", 0, 0.5, 0.2334]], "relaxed_in": "r²SCAN", "starting_structure": "a calculated one from the Open Quantum Materials Database"}, "ground_state": {"method": "r²SCAN", "program": "dft", "energy_above_hull_meV_per_atom": 27, "band_gap_eV": 2.66, "band_gap_with_spin_orbit_eV": 2.61, "magnetic_order": "none"}, "notes_on_the_results": {"notes": ["The remaining notes are on the crystal's structure and ground state.", "The crystal lies 27 meV per atom above another structure of this formula, a measured one (COD 1534928) in space group Pnma."]}, "run_times": {"this_property": ["HSE06 single point with band energies, 2 runs (9 atoms): 12 s (75 k-points, bands at 1 k-point) and 20 s (64 k-points, bands at 2 k-points) on 16 vCPUs.", "HSE06+SOC single point with band energies (9 atoms, 75 k-points, bands at 1 k-point): 58 s on 16 vCPUs (AMD EPYC).", "Together these used 24 vCPU-minutes."]}}